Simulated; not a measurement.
{"formula": "BaTiO3", "space_group": "R3m", "property": "a dopant's or impurity's charge states, levels and formation energy", "of": {"defect": "Sn on Ti's site"}, "series": ["Guests on Ti's site in BaTiO3 (R3m)", "Sn on Ti's site in different crystals"], "results": {"r²SCAN": {"method": {"name": "r²SCAN supercell at one k-point, searched from several starting structures in PBEsol, corrected for its size, and set against HSE06's band edges, with the energies of the states that are stable or nearly so from a larger supercell of 130 atoms", "program": "VASP 6.6.1 for the supercells and the alignment of the band edges, and our DFT code for the host's permittivities, gap in HSE06 and competing phases, with our own scripts for the search, the relaxations and the size correction", "known_error": "As it's run here, against 16 measured levels of s and p elements on a site (12 in Si or Ge), this method was 0.09 eV off on average, or 7% of the gap (34% at worst), where guessing mid-gap is 31% off. That passed our mark. It gave no value for 2 more. The tests of the method as it's run here weren't blind: the calculation, and our rules for which values count, were refined after results on those cases had been seen, though nothing was fitted to them. Formation energies were checked only for 8 interstitial 3d metals in Si, and were 0.43 eV (16%) from measured ones on average, and mostly too low.", "formation_energies": "They are VASP's, all raised by 0.04 eV, which is our DFT code's difference from it on single points at a charge of 0, each with its own elements. That is because VASP's PAW files here are lighter."}, "values": {"host_band_gap_in_HSE06_eV": 3.96, "stable_charges": [0], "transition_levels": [], "formation_energy_with_fermi_level_at_valence_band_top_eV": {"0": 0.06}, "formation_energy_with_fermi_level_in_mid_gap_eV": 0.06, "growth_for_these_energies": {"favours_the_defect": "most", "chemical_potentials_from_elements_at_0_K_eV": {"Sn": 0.0, "Ti": -4.72}, "in_equilibrium_with": ["solid Ba₂TiSnO₆ from Alexandria"]}}, "bader_charges": {"method": "Bader's partition of r²SCAN's density in our DFT code, on VASP's structures and spins, in units of e. They are usually much smaller than formal charges.", "by_the_cell's_charge": {"0": {"guest": 2.56, "atom_that_it_replaces": 2.3, "nearest_neighbours": [{"element": "O", "count": 6, "mean_charge": -1.34, "in_the_perfect_crystal": -1.29}]}}}, "second_code": {"method": "Our DFT code repeated the stable states in r²SCAN as single points on VASP's structures and spins, with its own PAW files and its own energies of the elements. It then searched each for a lower electronic state, with the spin free and the atoms held. The structures, the band edges, any change in a larger supercell and any hydrogen-like estimate are taken from the first calculation, so those aren't checked. For a localised carrier only the closed shell at its structure was repeated, since its energy is taken from that.", "formation_energy_from_the_elements_in_mid_gap": {"VASP_eV": 4.74, "dft_eV": 4.77, "difference_as_percent": 0.8}, "search_by_charge": {"0": "It found no state more than 0.05 eV lower."}}}, "HSE06": {"method": {"name": "HSE06 supercell at one k-point, with the atoms relaxed from where r²SCAN left them after a search in PBEsol, and corrected for its size, with r²SCAN's changes of energy in a larger supercell of 130 atoms", "program": "Our DFT code, after the semilocal runs in VASP 6.6.1, with our own scripts for the search, the relaxations and the size correction", "known_error": "As it's run here, against 18 measured levels of s and p elements on a site (13 in Si or Ge), this method was 0.08 eV off on average, or 9% of the gap (36% at worst), and mostly too high, where guessing mid-gap is 32% off. That passed our mark. The tests of the method as it's run here weren't blind: the calculation, and our rules for which values count, were refined after results on those cases had been seen, though nothing was fitted to them."}, "values": {"host_band_gap_eV": 4.16, "stable_charges": null, "transition_levels": [{"charges": "+1/0", "above_valence_band_eV": null, "below_conduction_band_eV": null}]}}, "DD-RSH-CAM": {"method": {"name": "DD-RSH-CAM supercell at one k-point, with the atoms relaxed from where r²SCAN left them after a search in PBEsol, and corrected for its size, with r²SCAN's changes of energy in a larger supercell of 130 atoms", "program": "Our DFT code, after the semilocal runs in VASP 6.6.1, with our own scripts for the search, the relaxations and the size correction", "known_error": "As it's run here, against 16 measured levels of s and p elements on a site (13 in Si or Ge), this method was 0.10 eV off on average, or 10% of the gap (42% at worst), and mostly too high, where guessing mid-gap is 31% off. That passed our mark. It gave no value for 2 more. The tests of the method as it's run here weren't blind: the calculation, and our rules for which values count, were refined after results on those cases had been seen, though nothing was fitted to them."}, "values": {"host_band_gap_eV": 5.19, "stable_charges": null, "transition_levels": [{"charges": "+1/0", "above_valence_band_eV": null, "below_conduction_band_eV": null}]}}}, "agreement": "This defect has settled charges or levels only in r²SCAN, so no other functional confirms them.", "formation_energy_from_the_elements_in_mid_gap": {"about": "The guest comes from its element at 0 K, and any atom that it replaces returns to its own, so no compound limits their chemical potentials. The Fermi level is in the middle of HSE06's gap, and each method has its own lowest charge there. The elements have r²SCAN's structures and magnetic orders in each method, but for weak moments and moves worth under 0.05 eV, and any change that r²SCAN found in a larger supercell is added in each. Unless it's noted otherwise, the r²SCAN and rev-vdW-DF2 values are VASP's, shifted by our DFT code's difference from it on single points in r²SCAN. The HSE06 value comes from the same code and supercells as its levels, with no dispersion forces. The rev-vdW-DF2 value comes from single points in VASP on r²SCAN's structures and spins, at each charge within 0.5 eV of the lowest in r²SCAN. HSE06's and rev-vdW-DF2's formation energies haven't been checked against measurements. HSE06's value rests on elemental Ti, and a hybrid is poorly suited to a metal with partly filled d bands.", "r²SCAN": {"program": "VASP, shifted towards our DFT code", "charge": 0, "energy_eV": 4.77}, "HSE06": {"program": "our DFT code", "charge": 0, "energy_eV": 4.94, "by_charge_with_fermi_level_at_valence_band_top_eV": {"0": 4.94}}, "rev-vdW-DF2": {"program": "VASP, shifted towards our DFT code", "charge": 0, "energy_eV": 4.76}, "agreement": {"on_the_sign": "they agree", "spread_eV": 0.18, "spread_as_percent_of_the_mean_size": 4}}, "explaining_quantities": {"about": "These are for the first supercell, and the charges that came out stable, except those whose energy is only an estimate. Each functional relaxes from the last one's structure, and stops once it's predicted to gain under 8 meV more (16 in r²SCAN, after its first step), so distances may be a few hundredths of an Å off its own minimum, or still the last one's. One k-point can split bonds that should be equal, by as much as 6% for a soft centre in a narrow gap, and so a splitting of that size doesn't show a real distortion. A guest's move off its site may be false too. Orbitals are Kohn–Sham ones at the supercell's one k-point, which misses the band edges, and count from that functional's own valence-band top with no correction for the cell's charge, so they aren't transition levels. The nearest atoms needn't all be bonded.", "host_band_edges_on_r²SCAN's_structure_with_the_mean_potentials_aligned": {"r²SCAN": {"valence_band_top_eV": 0.0, "conduction_band_bottom_eV": 2.83}, "HSE06": {"valence_band_top_eV": -0.73, "conduction_band_bottom_eV": 3.23}}, "host_static_permittivity_in_r²SCAN_principal_values": [23.8, 46.5, 46.5], "r²SCAN": {"moments_and_shares": "within VASP's atomic spheres", "nearest_atoms_of_the_replaced_atom_Å": {"O": [1.89, 1.89, 1.9, 2.13, 2.14, 2.14]}, "by_charge": {"+1": {"is_settled": false, "nearest_atoms_Å": {"O": [2.06, 2.07, 2.07, 2.08, 2.08, 2.09]}, "guest_off_its_site_Å": 0.11, "largest_move_of_a_host_atom_Å": 0.19, "percent_of_the_trapped_carrier_on_the_guest": 0}, "0": {"nearest_atoms_Å": {"O": [2.05, 2.05, 2.06, 2.08, 2.08, 2.08]}, "guest_off_its_site_Å": 0.11, "largest_move_of_a_host_atom_Å": 0.1, "the_cell's_moment_μB": 0, "highest_filled_orbital": {"eV": -0.16, "percent_on_the_guest": 0}, "lowest_empty_orbital": {"eV": 2.82, "percent_on_the_guest": 0}}}}, "HSE06": {"moments_and_shares": "Hirshfeld's and Voronoi's, in our DFT code", "nearest_atoms_of_the_replaced_atom_Å": {"O": [1.85, 1.85, 1.86, 2.18, 2.19, 2.19]}, "by_charge": {"+1": {"is_settled": false, "nearest_atoms_Å": {"O": [2.04, 2.05, 2.07, 2.09, 2.09, 2.11]}, "guest_off_its_site_Å": 0.13, "largest_move_of_a_host_atom_Å": 0.24, "the_cell's_moment_μB": 1, "moment_on_the_guest_μB": 0.0, "highest_filled_orbital": {"eV": -0.2, "percent_on_the_guest": 0}, "lowest_empty_orbital": {"eV": 1.45, "percent_on_the_guest": 0}}, "0": {"is_settled": false, "nearest_atoms_Å": {"O": [2.04, 2.04, 2.05, 2.1, 2.1, 2.1]}, "guest_off_its_site_Å": 0.14, "largest_move_of_a_host_atom_Å": 0.12, "the_cell's_moment_μB": 0, "highest_filled_orbital": {"eV": -0.21, "percent_on_the_guest": 0}, "lowest_empty_orbital": {"eV": 4.24, "percent_on_the_guest": 0}}}}, "DD-RSH-CAM": {"moments_and_shares": "Hirshfeld's and Voronoi's, in our DFT code", "nearest_atoms_of_the_replaced_atom_Å": {"O": [1.84, 1.84, 1.85, 2.19, 2.2, 2.2]}, "by_charge": {"+2": {"is_settled": false, "nearest_atoms_Å": {"O": [1.94, 1.95, 2.03, 2.05, 2.06, 2.11]}, "guest_off_its_site_Å": 0.18, "largest_move_of_a_host_atom_Å": 0.84, "the_cell's_moment_μB": 0, "highest_filled_orbital": {"eV": -0.13, "percent_on_the_guest": 0}, "lowest_empty_orbital": {"eV": 5.29, "percent_on_the_guest": 0}}, "+1": {"is_settled": false, "nearest_atoms_Å": {"O": [2.05, 2.06, 2.07, 2.09, 2.1, 2.11]}, "guest_off_its_site_Å": 0.13, "largest_move_of_a_host_atom_Å": 0.27, "the_cell's_moment_μB": 1, "moment_on_the_guest_μB": 0.0, "highest_filled_orbital": {"eV": -0.21, "percent_on_the_guest": 0}, "lowest_empty_orbital": {"eV": 2.91, "percent_on_the_guest": 0}}, "0": {"is_settled": false, "nearest_atoms_Å": {"O": [2.04, 2.04, 2.05, 2.1, 2.1, 2.1]}, "guest_off_its_site_Å": 0.13, "largest_move_of_a_host_atom_Å": 0.13, "the_cell's_moment_μB": 0, "highest_filled_orbital": {"eV": -0.21, "percent_on_the_guest": 0}, "lowest_empty_orbital": {"eV": 5.28, "percent_on_the_guest": 0}}}}}, "structure": {"host": {"relaxed_in": "r²SCAN", "relaxed_by": "our DFT code", "cell": {"a": 5.68, "c": 6.994}, "sites": [["Ba", "3a", 0, 0, 0], ["Ti", "3a", 0, 0, 0.4865], ["O", "9b", 0.1634, 0.8366, 0.3496]], "starting_structure": "a measured one from the Crystallography Open Database"}, "defect_in_r²SCAN": {"supercell_vectors_Å": [[-5.68, 6.558, -4.663], [2.84, 8.198, 4.663], [5.68, 6.558, -4.663]], "the_16_nearest_atoms_from_the_guest_by_charge_Å": {"+1, not settled": [["O", 1.47, -0.85, -1.17], ["O", -0.02, 1.71, -1.16], ["O", -1.46, 0.84, 1.21], ["O", -0.01, -1.68, 1.23], ["O", -1.45, -0.88, -1.22], ["O", 1.46, 0.85, 1.23], ["Ba", 2.84, -1.65, 1.15], ["Ba", 2.83, 1.65, -1.19], ["Ba", 0.01, 0.02, 3.5], ["Ba", -0.01, -3.3, -1.18], ["Ba", -0.02, 3.31, 1.16], ["Ba", -2.88, -1.64, 1.16], ["Ba", -2.87, 1.68, -1.18], ["Ba", -0.01, 0.03, -3.53], ["Ti", 2.86, 1.69, 2.25], ["Ti", -2.89, 1.67, 2.24]], "0": [["O", 1.47, -0.84, -1.16], ["O", -1.46, -0.84, -1.17], ["O", 0.0, 1.7, -1.17], ["O", -1.45, 0.84, 1.23], ["O", 1.45, 0.85, 1.23], ["O", 0.01, -1.67, 1.24], ["Ba", -2.86, -1.65, 1.14], ["Ba", 0.0, -3.28, -1.19], ["Ba", 2.86, -1.64, 1.15], ["Ba", -2.84, 1.65, -1.19], ["Ba", 2.86, 1.65, -1.19], ["Ba", 0.01, 0.01, 3.51], ["Ba", 0.0, 3.32, 1.15], ["Ba", 0.0, 0.0, -3.53], ["Ti", -2.88, 1.66, 2.24], ["Ti", 2.87, 1.67, 2.25]]}}}, "notes": {"on all the methods": ["Charges from +2 to −2 were calculated, in a supercell of 60 atoms whose images lie 9.8 Å apart. There, at one mean-value k-point, away from Γ, VASP relaxed 28 defect structures with PBEsol, and then, with r²SCAN, the best at each charge that the defect held. A relaxation stops, often at its first step in the second functional, once it is predicted to gain under 4 meV more in the first or 8 meV in the second (16 after its first step), and that gain is counted. One that runs out of steps may have up to 50 meV left. The size correction (after Kumagai and Oba) uses a static permittivity of 24 to 47 by axis. Of the structures in PBEsol, 4 began from random distortions, at a charge of 0. Where PBEsol left other forms near the best there, the lowest few were relaxed in r²SCAN too. That stage found no clearly lower state that is counted.", "An electron that might trap itself beside it wasn't sought.", "Only the nearest neighbours are listed, so longer bonds may be left out.", "Every value leaves out spin–orbit coupling, which in r²SCAN hardly changes the host's gap.", "The host was relaxed with its symmetry kept. On a coarser k-mesh that both codes took, VASP's gap with the supercell's PAW files differs from our DFT code's in HSE06 by −0.079 eV (−2.0%), and in DD-RSH-CAM by −0.089 eV (−1.8%). The conduction-band bottom is set by our DFT code's gap, so depths below it from VASP's cells would change by as much against VASP's own.", "DD-RSH-CAM's share of exact exchange comes from the electronic permittivity in r²SCAN, and wasn't made self-consistent. Fitted to the screening in the random-phase approximation on r²SCAN's bands, its inverse range is 1.46 Å⁻¹.", "The search can still miss a lower structure. In 91 settled defects of a random sample, twelve further random starting structures at each charge that they held lowered the least energy at some Fermi level by over 0.1 eV in 11, in r²SCAN's first supercell. The median of those falls was 0.4 eV (17% of the gap), and the largest 1.9 eV. Counting unstable charges too, 27 of 424 states fell by over 0.1 eV. This record's values include no such further random structures.", "To scale any error here, 0.1 eV is 2.5% of this crystal's gap in HSE06. The tests and other runs of ours that the methods' notes cite mostly used earlier builds of the programs."], "on r²SCAN": ["Aligned by the mean electrostatic potential, HSE06's valence-band top lies 0.73 eV below r²SCAN's, and its conduction-band bottom 0.41 eV above r²SCAN's, whose gap is 2.83 eV with the supercell's settings. Unless it is said below, a deep level stays put while those edges move, so its depth changes by that edge's shift.", "With r²SCAN, VASP also relaxed the states that are stable or nearly so in a larger supercell, of 130 atoms whose images lie 12.7 Å apart, and corrected them likewise. That changed their energies by +0.01 eV at +1 with the hole trapped and +0.04 eV at 0. The results include those changes, while the structures and the relaxation that follows a capture are the first cell's. Any other charge takes the change of the nearest one that was repeated without a trapped carrier. Counting from the valence-band top, the first cell alone gave (+1/0) at 0.30 eV. Not all of that is settled.", "At a charge of 0, it has 6 O at 2.05 to 2.08 Å, where Ti had 6 O at 1.87 to 2.16 Å. At a charge of +1 the defect has the localised hole. 61% of its orbital is on one O, with 19% in all on two more O nearby. The first O's 2 bonds to Ti, of 1.90 to 2.12 Å, lengthen by between 0.05 and 0.21 Å, and its 4 bonds to Ba, of 2.81 to 2.88 Å, lengthen by 0.01 Å.", "At a charge of +2 it or the atoms near it can rearrange, but the best such structure that was found misses being stable by 0.73 eV where it comes nearest: it has 6 O at 1.95 to 2.09 Å, where Ti had 6 O at 1.87 to 2.16 Å, and one O atom has moved 0.8 Å off its site.", "The following capture's numbers are only for information, and aren't settled, since the energy of one of its two charges isn't. At a charge of +1 the defect can capture an electron from the conduction-band bottom, which frees 3.63 eV. The atoms then move, by 2.0 amu^½ Å in mass-weighted distance, and give 0.86 eV to phonons, so the emission peaks at 2.77 eV. Of that relaxation, 0.31 eV is the correction for the cell's size, mostly for the ions' polarisation beyond it. The motion and its forces are only those within the cell. By the forces that set off that motion, the phonons' mean energy is 55 meV, and so the Huang–Rhys factor is 16. That makes the band 0.51 eV wide at half its height in the cold, and 0.58 eV at 300 K. The two states' parabolas cross 2.2 eV up, which is the classical barrier to capture without light. Any error in HSE06's gap passes into these energies.", "A hole traps itself beside it by 0.33 eV, and in the perfect crystal by 0.28 eV, so the defect hardly binds it, and the energy and levels at a charge of +1 aren't counted.", "These numbers aren't settled, and are only for information. With the Fermi level at the valence-band top, the formation energy came out at 0.45 eV at a charge of +2 and −0.27 eV at +1. A localised carrier's energy is from an orbital of the distorted cell without it, and moves with its band edge from r²SCAN to HSE06. Counted from the valence-band top, the runs put the level (+1/0) at 0.33 eV.", "O₂ is taken as no richer than at 1000 K and 1 bar, and all else is at 0 K.", "In such a compound of Ti, HSE06's gap may be too wide as well as too narrow, and the levels' depths err with it. The edges' error also passes into the formation energies of charged states, and of those with a shallow or localised carrier.", "The chemical potentials rest on energies at 0 K in r²SCAN, by our DFT code, of the elements, the host and any competing phases, each relaxed within its symmetry and searched for lower magnetic states in small cells. Those phases were picked from lists of known and predicted crystals by earlier calculations and learned potentials' estimates, so one may have been missed. Unmeasured cells that seem to be only the host with a little of the guest weren't counted.", "The formation energy depends only on the difference between the two chemical potentials, and other pairs may give the same.", "The potentials depend on a compound of which our lists have no measured structure. If it isn't really so stable, the defect would usually cost less."], "on HSE06": ["Our DFT code then relaxed the perfect cell and three of the defect's structures in HSE06, on the same lattice. The perfect cell's atoms moved by up to 0.04 Å, which gained 0.23 eV, and the defect's structures were given the same moves beforehand. The valence-band top and the gap of 4.16 eV are HSE06's by our DFT code for the crystal's own cell, whose atoms were relaxed likewise, but on a k-mesh and with its symmetry kept. That widened the gap by 0.20 eV.", "The study in r²SCAN has these doubts. A hole traps itself beside it by 0.33 eV, and in the perfect crystal by 0.28 eV, so the defect hardly binds it, and the energy and levels at a charge of +1 aren't counted. The hybrid started only from its structures, so a level beside a charge of +1 isn't settled here either.", "At each structure's end our DFT code searched for a lower electronic state, with the net spin free. The atoms were held in that search, so it can miss a state that is lower only once they have moved. For the states that count it found none more than 0.03 eV lower.", "With r²SCAN, VASP also relaxed the states that are stable or nearly so in a larger supercell, of 130 atoms whose images lie 12.7 Å apart, and corrected them likewise. That changed their energies by +0.01 eV at +1 and +0.04 eV at 0. HSE06 wasn't run in that cell, and its energies at those charges are given the same changes. Any other charge takes the change of the nearest one that was repeated without a trapped carrier. Where its own hole is spread and not trapped, that state takes the change of the one without it.", "As the Fermi level rises through the gap, the defect's charge seems to go from +1 to 0. (+1/0) isn't settled, and came out 0.33 eV above the valence-band top and 3.83 eV below the conduction-band bottom. No negative state was found to be stable in the gap.", "Counting from the valence-band top, the study from r²SCAN's energies, in HSE06's gap of 3.96 eV on r²SCAN's structure, has (+1/0) at 0.33 eV. That study's energy at a charge of +1 isn't plain r²SCAN's, whose self-interaction tends to spread a carrier. The trapped hole's energy is taken from its orbital, as calculated in the same structure without that carrier. Not all of that study's levels are settled.", "At a charge of 0, it has 6 O at 2.04 to 2.10 Å, where Ti had 6 O at 1.83 to 2.22 Å. At a charge of +1, with one unpaired electron and 71% of the atoms' spin on one O, it has 6 O at 2.04 to 2.11 Å, where Ti had 6 O at 1.83 to 2.22 Å.", "At a charge of +2 it can rearrange, but the best such structure that was found misses being stable by 0.25 eV where it comes nearest: it has 6 O at 1.95 to 2.11 Å, where Ti had 6 O at 1.83 to 2.22 Å, and one O atom has moved 0.8 Å off its site, and two O have formed a bond of 1.53 Å.", "The defect's own relaxation in HSE06 gained 0.28 eV at +2, 0.09 eV at +1 and 0.05 eV at 0. With self-interaction taken out, the study in r²SCAN traps a hole 0.33 eV from the valence-band top, at a charge of +1. Methods can differ by half an eV or more on such a carrier, even on one structure.", "The following capture's numbers are only for information, and aren't settled, since its level isn't. At a charge of +1 the defect can capture an electron from the conduction-band bottom, which frees 3.83 eV. The atoms then move, by 2.4 amu^½ Å in mass-weighted distance, and give 1.08 eV to phonons, so the emission peaks at 2.76 eV. Of that relaxation, 0.26 eV is the correction for the cell's size, mostly for the ions' polarisation beyond it. The motion and its forces are only those within the cell. By the forces that set off that motion, the phonons' mean energy is 53 meV, and so the Huang–Rhys factor is 20. That makes the band 0.56 eV wide at half its height in the cold, and 0.64 eV at 300 K. The two states' parabolas cross 1.8 eV up, which is the classical barrier to capture without light. Any error in HSE06's gap passes into these energies.", "In such a compound of Ti, HSE06's gap may be too wide as well as too narrow, and the levels' depths err with it.", "The search can miss holes that are trapped on separate anions, and the hybrid was given a further start for them only where its notes say so, on one choice of atoms. So a state with several holes may lie lower than any here, by some tenths of an eV or more, which would move or add levels on the valence band's side."], "on DD-RSH-CAM": ["Our DFT code then relaxed the perfect cell and three of the defect's structures in DD-RSH-CAM, on the same lattice. The perfect cell's atoms moved by up to 0.04 Å, which gained 0.33 eV, and the defect's structures were given the same moves beforehand. The valence-band top and the gap of 5.19 eV are DD-RSH-CAM's by our DFT code for the crystal's own cell, whose atoms were relaxed likewise, but on a k-mesh and with its symmetry kept. That widened the gap by 0.26 eV. DD-RSH-CAM's share of exact exchange falls from 100% at short range to 19% at long range, which is the inverse of the crystal's electronic permittivity, and is half way between at 0.3 Å. Where a band edge is made of d levels whose shell isn't full, DD-RSH-CAM's gap can be far too wide: by 1 to 3 eV in the monoxides from MnO to NiO (Liu et al., 2020, J. Phys.: Condens. Matter 32, 015502). In our tests it is 0.7 eV too wide in TiO₂, whose shell is empty, and in LiCoO₂, whose cobalt has no moment, it is 6.5 eV where HSE06 gives 4.2.", "The study in r²SCAN has these doubts. A hole traps itself beside it by 0.33 eV, and in the perfect crystal by 0.28 eV, so the defect hardly binds it, and the energy and levels at a charge of +1 aren't counted. The hybrid started only from its structures, so a level beside a charge of +1 isn't settled here either.", "At a charge of +2, some of the holes are in a bond between the host's own O atoms. In DD-RSH-CAM the lowest such bond that we found in the perfect crystal, calculated likewise, has its own level (+2/0) 1.25 eV above the valence-band top. The defect's state in DD-RSH-CAM lies 1.28 eV higher than it would with such holes in such bonds far away (by that bond's energy in the first supercell), so they are taken as the host's, and that method counts no charge from +2 up. Whether a charge more positive than +1 is stable isn't known.", "At each structure's end our DFT code searched for a lower electronic state, with the net spin free. The atoms were held in that search, so it can miss a state that is lower only once they have moved. For the states that count it found none more than 0.03 eV lower.", "With r²SCAN, VASP also relaxed the states that are stable or nearly so in a larger supercell, of 130 atoms whose images lie 12.7 Å apart, and corrected them likewise. That changed their energies by +0.01 eV at +1 and +0.04 eV at 0. DD-RSH-CAM wasn't run in that cell, and its energies at those charges are given the same changes. Any other charge takes the change of the nearest one that was repeated without a trapped carrier. Where its own hole is spread and not trapped, that state takes the change of the one without it.", "As the Fermi level rises through the gap, the defect's charge seems to go from +2 to +1, then 0. (+2/+1) isn't settled, and came out 0.18 eV above the valence-band top and 5.01 eV below the conduction-band bottom. (+1/0) isn't settled, and came out 1.10 eV above the valence-band top and 4.09 eV below the conduction-band bottom. No negative state was found to be stable in the gap.", "Counting from the valence-band top, the study from r²SCAN's energies, in HSE06's gap of 4.0 eV, has (+1/0) at 0.33 eV. That puts (+1/0) 3.63 eV below HSE06's conduction-band bottom. That study's energy at a charge of +1 isn't plain r²SCAN's, whose self-interaction tends to spread a carrier. The trapped hole's energy is taken from its orbital, as calculated in the same structure without that carrier. Not all of that study's levels are settled.", "At a charge of 0, it has 6 O at 2.04 to 2.10 Å, where Ti had 6 O at 1.82 to 2.22 Å. At a charge of +1, with one unpaired electron and 78% of the atoms' spin on one O, it has 6 O at 2.05 to 2.11 Å, where Ti had 6 O at 1.82 to 2.22 Å. At a charge of +2, it has 6 O at 1.94 to 2.11 Å, where Ti had 6 O at 1.82 to 2.22 Å, and one O atom has moved 0.8 Å off its site, and two O have formed a bond of 1.51 Å.", "The defect's own relaxation in DD-RSH-CAM gained 0.43 eV at +2, 0.15 eV at +1 and 0.06 eV at 0. With self-interaction taken out, the study in r²SCAN traps a hole 0.33 eV from the valence-band top, at a charge of +1. Methods can differ by half an eV or more on such a carrier, even on one structure.", "The following capture's numbers are only for information, and aren't settled, since its level isn't. At a charge of +1 the defect can capture an electron from the conduction-band bottom, which frees 4.09 eV. The atoms then move, by 2.7 amu^½ Å in mass-weighted distance, and give 1.19 eV to phonons, so the emission peaks at 2.90 eV. Of that relaxation, 0.27 eV is the correction for the cell's size, mostly for the ions' polarisation beyond it. The motion and its forces are only those within the cell. By the forces that set off that motion, the phonons' mean energy is 53 meV, and so the Huang–Rhys factor is 22. That makes the band 0.59 eV wide at half its height in the cold, and 0.67 eV at 300 K. The two states' parabolas cross 1.8 eV up, which is the classical barrier to capture without light. Any error in DD-RSH-CAM's gap passes into these energies.", "That near the valence-band top, and at so high a charge, (+2/+1) may not lie in the gap at all, given the error of the correction for the cell's size.", "The search can miss holes that are trapped on separate anions, and the hybrid was given a further start for them only where its notes say so, on one choice of atoms. So a state with several holes may lie lower than any here, by some tenths of an eV or more, which would move or add levels on the valence band's side.", "This Sn has no valence electron left to give once the defect's charge is 0, so at +2 the further holes are on the host's atoms."]}, "run_times": ["HSE06 single point, with a search for lower states, in our DFT code, 2 runs (60 atoms): 120 to 247 s each on 8 vCPUs (AMD EPYC).", "HSE06 relaxation, with a search for lower states, in our DFT code, 4 runs (60 atoms): 240 to 1,002 s each on 8 vCPUs (AMD EPYC, Intel Xeon).", "HSE06 band edges of the host in our DFT code (5 atoms): 7 s on 16 vCPUs (AMD EPYC).", "HSE06 relaxation of the host's own cell in our DFT code (5 atoms): 13 s on 8 vCPUs (AMD EPYC).", "HSE06 band edges of the host in our DFT code (5 atoms): 16 s on 8 vCPUs (Intel Xeon).", "DD-RSH-CAM single point, with a search for lower states, in our DFT code, 2 runs (60 atoms): 238 to 341 s each on 8 vCPUs (AMD EPYC).", "DD-RSH-CAM relaxation, with a search for lower states, in our DFT code, 4 runs (60 atoms): 403 to 2,565 s each on 8 vCPUs (AMD EPYC, Intel Xeon).", "DD-RSH-CAM band edges of the host in our DFT code (5 atoms): 13 s on 16 vCPUs (AMD EPYC).", "DD-RSH-CAM relaxation of the host's own cell in our DFT code (5 atoms): 23 s on 8 vCPUs (AMD EPYC).", "DD-RSH-CAM band edges of the host in our DFT code (5 atoms): 83 s on 8 vCPUs (Intel Xeon).", "HSE06 single point of a reference in our DFT code, 2 runs (2 atoms): 22 to 37 s each on 8 vCPUs (AMD EPYC).", "r²SCAN single point, with a search for lower states, in our DFT code, 3 runs (60 atoms): 25 to 53 s each on 8 vCPUs (AMD EPYC, Intel Xeon).", "r²SCAN single point of a reference in our DFT code, 2 runs (2 atoms): 3 to 6 s each on 8 vCPUs (AMD EPYC)."]}